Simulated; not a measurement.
{"formula": "Nb2CuGa3", "space_group": "P6_3/mmc", "property": "relaxed structure and formation energy", "method": {"name": "r²SCAN", "program": "dft", "known_error": "On alloys and other crystals with few anions or none in our tests, it missed measured formation enthalpies by 0.05 eV per atom and volumes by 1.5% on average. Its competing phases and elements may have used any of our builds. Put on one zero, their energies agreed within 0.13 meV per atom in nine of ten, but about one magnetic run in fifty ended in another state."}, "notes": ["A learned potential took the relaxation's first steps, and DFT finished it. No distortion of lower symmetry was looked for, except any that an order of spins or orbitals brings, so the crystal may be unstable against one.", "The hull is built from a list of measured and predicted phases of these elements, in the same method. Most of those were relaxed by a learned potential and then loosely by DFT, which in a few left the potential's cell as it was.", "In our tests the cohesive energies of 22 transition metals missed by 0.4 eV per atom on average, and a compound carries its elements' errors in proportion.", "The states at the Fermi level are averaged over about 0.1 eV.", "The formation energy is relative to bcc Nb, fcc Cu and α-Ga."], "structure": {"cell": {"a": 5.077, "c": 7.956}, "sites": [["Nb", "4f", "1/3", "2/3", 0.0684], ["Cu", "2a", 0, 0, 0], ["Ga", "6h", 0.83, 0.66, 0.25]], "relaxed_in": "r²SCAN", "before_relaxation": {"source": "a calculated one from the Alexandria database", "space_group": "P6_3/mmc", "cell": {"a": 5.124, "c": 8.024}, "sites": [["Nb", "4f", "1/3", "2/3", 0.0683], ["Cu", "2a", 0, 0, 0], ["Ga", "6h", 0.8296, 0.6592, 0.25]]}}, "values": {"formation_energy_eV_per_atom": -0.387, "energy_above_hull_meV_per_atom": 10, "cohesive_energy_eV_per_atom": 4.6, "band_gap_eV": 0.0, "states_at_fermi_level_per_eV_per_atom": 0.21, "unenhanced_sommerfeld_coefficient_mJ_per_K2_per_mol_of_atoms": 0.49, "density_g_per_cm3": 8.57, "volume_Å3_per_atom": 14.8, "magnetic_order": "none", "dimensions_of_bonding": 3, "is_polar": false, "nearest_neighbours_Å": {"Cu–Ga": 2.49, "Ga–Ga": 2.49, "Nb–Nb": 2.89}, "neighbours": {"Nb": "4 Nb (1 at 2.89 and 3 at 3.13 Å), 9 Ga (3 at 2.91 and 6 at 2.92 Å) and 3 Cu at 2.98 Å", "Cu": "6 Ga at 2.49 Å and 6 Nb at 2.98 Å [icosahedron]", "Ga": "4 Ga (2 at 2.49 and 2 at 2.59 Å), 2 Cu at 2.49 Å and 6 Nb (2 at 2.91 and 4 at 2.92 Å) [icosahedron]"}, "shortest_distances_of_other_pairs_Å": {"Cu–Cu": 3.98}, "lowest_mixture_of_other_formulas": [{"formula": "NbCuGa2", "space_group": "P4/mmm", "share_of_atoms": 0.667, "formation_energy_eV_per_atom": -0.317, "structure_is_from": "Alexandria"}, {"formula": "Nb3Ga2", "space_group": "P4/mbm", "share_of_atoms": 0.208, "formation_energy_eV_per_atom": -0.449, "structure_is_from": "the Materials Project"}, {"formula": "NbGa2", "space_group": "Pnma", "share_of_atoms": 0.125, "formation_energy_eV_per_atom": -0.378, "structure_is_by_analogy": true}], "energy_above_that_mixture_meV_per_atom": -35}, "notes_on_the_results": {"notes": ["The crystal lies 10 meV per atom above another structure of this formula, one from our own calculations in space group Cmcm. That structure has a formation energy of −0.398 eV per atom and 14.8 Å³ per atom, and is listed with 12 atoms in its primitive cell. On its own mesh of k-points, that structure's gap is zero in r²SCAN.", "The relaxed crystal is itself among the listed phases, one from Alexandria.", "No lower state came from starting with parallel spins.", "It has no gap, as the valence and conduction bands overlap, by at least 0.34 eV."]}, "run_times": {"relaxation_and_ground_state": ["The learned potential PET-MAD, first guess at the structure, which DFT may not use (12 atoms): 8 s on 4 vCPUs (AMD EPYC).", "r²SCAN single point, 5 runs (12 atoms): from 6 s (75 k-points, spin-polarised) to 27 s (245 k-points, spin-polarised, light settings) on 4 vCPUs, summing to 66 s.", "r²SCAN relaxation (12 atoms, 320 k-points, 5 steps): 16 s on 4 vCPUs (Intel Xeon 6975P-C).", "r²SCAN single point with band energies, 4 runs (12 atoms, 320 k-points): from 13 s (bands at 82 k-points) to 63 s (bands at 329 k-points) on 4 vCPUs (Intel Xeon), summing to 2.1 min.", "Together these used 15 vCPU-minutes."]}}